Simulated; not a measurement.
{"formula": "RbKNa2I4", "space_group": "P2/m", "property": "orbital make-up of the electronic states", "method": {"name": "r²SCAN+rVV10, with Löwdin's projections of the states", "program": "our DFT code", "known_error": "In our tests on 61 crystals, our DFT code and VASP agreed within 0.05 eV on a centre and 1 point on a share nine times in ten, but another choice of orbitals often changes a share by 10 to 60% of itself, and typically moves a centre by 0.1 eV, or by 0.3 for an early metal's d and 0.7 for a metal's p."}, "notes": ["Our DFT code projects the states on free atoms' orbitals, made orthogonal by Löwdin's method, and our own script averages over energy, so counts and shares are approximate.", "A shell's centre is the mean energy of the middle 80% of its filled states, over all its element's atoms, and its marks are the means around their 10% and 90% points. Its count includes its share of the bonds, so a formally empty shell has one too.", "Energies are from the valence-band top, and states are counted down to −17 eV. A shell may have gaps between its marks, so its centre is a mean and needn't be a level. Weight in a distant band can pull a mark far out, and the centre too.", "The shares of the highest filled and the lowest empty state are means over any states that are degenerate with them. Those within 0.3 eV can differ, since a flatter band nearby can outweigh that state.", "These states are calculated without spin–orbit coupling, which would split I 5p and Rb 4p.", "The remaining notes are on the crystal's structure and ground state.", "The gap of a halide in r²SCAN+rVV10 is typically 25 to 35% too narrow, by our tests.", "With spin–orbit coupling a gap in r²SCAN+rVV10 is usually too narrow, so it needn't be nearer the real one than the gap without."], "caution": "Some of these results are doubtful; see the notes after them.", "values": {"filled_shells": {"Rb 4p": {"electrons_per_atom": 6.0, "centre_eV": -9.47, "lower_mark_eV": -9.7, "upper_mark_eV": -9.4}, "K 3p": {"electrons_per_atom": 6.0, "centre_eV": -12.49, "lower_mark_eV": -12.5, "upper_mark_eV": -12.4}, "I 5p": {"electrons_per_atom": 5.7, "centre_eV": -0.73, "lower_mark_eV": -1.5, "upper_mark_eV": -0.2}}, "shares_within_0.3_eV_of_the_valence_band_top_percent": {"I 5p": 99, "the rest": 1}, "shares_within_0.3_eV_of_the_conduction_band_bottom_percent": {"I 5p": 3, "the rest": 97}, "shares_of_the_highest_filled_state_percent": {"I 5p": 99, "the rest": 1}, "shares_of_the_lowest_empty_state_percent": {"the rest": 100}}, "structure": {"cell": {"a": 8.238, "b": 4.749, "c": 8.414, "beta": 109}, "sites": [["Rb", "1a", 0, 0, 0], ["K", "1e", 0.5, 0.5, 0], ["Na", "1f", 0, 0.5, 0.5], ["Na", "1g", 0.5, 0, 0.5], ["I", "2m", 0.2459, 0, 0.7221], ["I", "2n", 0.2659, 0.5, 0.282]], "relaxed_in": "r²SCAN+rVV10", "starting_structure": "a calculated one from the Alexandria database"}, "ground_state": {"method": "r²SCAN+rVV10", "program": "our DFT code", "energy_above_hull_meV_per_atom": 16, "magnetic_order": "none"}, "notes_on_the_results": {"notes": ["The highest energy at which Rb 4p holds most of the states is −9.34 eV, and the next band begins 7.50 eV above that. The highest energy at which K 3p holds most of the states is −12.44 eV, and the next band begins 1.30 eV above that.", "The rest of the states lies in shells that aren't named, such as most elements' outer s, or in no orbital, as between the atoms. At the conduction-band bottom it is so large that the named shells are a poor description. Most metals' empty p shells aren't projected on, so their neighbours' counts and shares take in part of that weight."]}, "run_times": {"this_property": ["Our DFT code, r²SCAN+rVV10 single point with density of states (8 atoms, 96 k-points, 588-point k-mesh for the density of states): 20 s on 16 vCPUs (AMD EPYC)."]}}